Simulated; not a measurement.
{"formula": "LaY3S6", "space_group": "P2_1/m", "property": "effective masses", "method": {"name": "r²SCAN without spin–orbit coupling or phonons, as the bare bands' conductivity masses, averaged over each edge's carriers at 300 K", "program": "The DFT code and BoltzTraP2 26.3.1", "known_error": "In our tests against HSE06 with spin–orbit coupling, r²SCAN's mean masses were 8% off for the electrons of 12 semiconductors and 13% off for the holes of nine, which were mostly too light."}, "notes": ["A carrier's mass is the harmonic mean over directions.", "The distance to the next band is the least at one k-point, among the states within 0.1 eV of the edge.", "The remaining notes are on the crystal's structure and ground state.", "The gap in r²SCAN is typically 20 to 30% too narrow, by our tests."], "structure": {"cell": {"a": 11.123, "b": 4.021, "c": 11.392, "beta": 108.74}, "sites": [["La", "2e", 0.0506, 0.25, 0.1949], ["Y", "2e", 0.1614, 0.25, 0.5876], ["Y", "2e", 0.4438, 0.25, 0.333], ["Y", "2e", 0.6795, 0.25, 0.0016], ["S", "2e", 0.1196, 0.25, 0.9628], ["S", "2e", 0.3938, 0.25, 0.5572], ["S", "2e", 0.4776, 0.25, 0.1109], ["S", "2e", 0.7315, 0.25, 0.7709], ["S", "2e", 0.8031, 0.25, 0.2515], ["S", "2e", 0.9179, 0.25, 0.5925]], "relaxed_in": "r²SCAN", "starting_structure": "a calculated one from the Materials Project"}, "values": {"electron_mass_mₑ": 0.76, "electron_masses_by_direction_mₑ": {"along b": 0.46, "at 14° from the normal to the ab plane": 0.9, "at 14° from a": 1.5}, "electron_density_of_states_mass_mₑ": 0.83, "effective_density_of_conduction_states_at_300_K_per_cm3": 1.9e+19, "conduction_bottom_at": "Γ", "distance_to_the_next_conduction_band_eV": 0.58, "hole_mass_mₑ": 0.71, "hole_masses_by_direction_mₑ": {"at 31° from c": 0.35, "along b": 1.2, "at 31° from the normal to the bc plane": 1.7}, "hole_density_of_states_mass_mₑ": 0.87, "effective_density_of_valence_states_at_300_K_per_cm3": 2e+19, "valence_top_at": "Γ", "distance_to_the_next_valence_band_eV": 0.37}, "ground_state": {"method": "r²SCAN", "program": "dft", "energy_above_hull_meV_per_atom": 0, "magnetic_order": "none"}, "run_times": {"this_property": ["r²SCAN single point with band energies, 6 runs (20 atoms, 20 k-points): from 18 s (bands at 39 k-points) to 84 s (bands at 320 k-points) on 16 vCPUs, summing to 4.9 min.", "BoltzTraP2, band interpolation and Boltzmann transport (20 atoms, 4 bands, 535 irreducible k-points): 13 s on 4 vCPUs (Intel Xeon).", "Together these used 79 vCPU-minutes."]}}